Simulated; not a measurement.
{"series": "C_ad in monolayer WSe₂", "what_changes": "the biaxial strain", "about": "These values are gathered from the members' own records, and the series may have further members that aren't given here. A pair of members is compared in the methods that have both. The methods disagree on it if two put it in opposite orders, each by more than any stated margin, and it's otherwise too close to tell if one is within that margin. Signs are counted likewise. A percentage is null where the mean size is within the margin. Agreement between methods doesn't show that they're right.", "quantities": [{"quantity": "the neutral defect's formation energy, with every element from its own phase, in eV", "methods_and_checks": ["Plane-wave DFT, of single defects or pairs in free-standing monolayers, in cells of 72 to 252 sites at Γ, with no spin–orbit coupling. Each charge's lowest shape and spin was searched for, and charged cells are corrected to a lone defect. HSE06, r²SCAN+rVV10 and rev-vdW-DF2 are relaxed on their own lattices. The screened hybrid, whose exact exchange follows the sheet's screening, is a single point on HSE06's structure. X_Y is X on a site of Y, v a vacancy, ad an adatom and i an interstitial. The levels missed their lab check, by about 15% of the gap against 12 that were measured on substrates, and ordered those no better than chance. HSE06's type of doping was right in 24 of 26 cases. No formation energy was checked against a measurement."], "members": [{"member": "-2%", "note": "At the charge 0 the same atoms were 2.8 eV lower as another defect, in HSE06, which isn't counted.", "HSE06": 6.02, "r²SCAN+rVV10": 5.97, "rev-vdW-DF2": 5.75}, {"member": "0%", "note": "At the charge 0 the same atoms were 2.9 eV lower as another defect, in HSE06, which isn't counted.", "HSE06": 6.17, "r²SCAN+rVV10": 6.14, "rev-vdW-DF2": 5.96}, {"member": "+2%", "note": "At the charge 0 the same atoms were 2.6 eV lower as another defect, in HSE06, which isn't counted.", "HSE06": 5.9}, {"member": "+4%", "note": "At the charge 0 the same atoms were 3.1 eV lower as another defect, in HSE06, which isn't counted.", "HSE06": 6.31, "r²SCAN+rVV10": 6.13, "rev-vdW-DF2": 5.85}], "agreement": {"margin": 0.1, "all methods": {"on_each_member's_sign": {"agree": 3, "disagree": 0}, "on_each_pair's_order": {"agree": 1, "disagree": 1, "too_close_to_tell": 1}}, "r²SCAN+rVV10 against HSE06": {"on_each_member's_sign": {"agree": 3, "disagree": 0}, "on_each_pair's_order": {"disagree": 0, "too_close_to_tell": 1}, "mean_difference": -0.0867, "mean_absolute_difference_as_percent_of_the_mean_size": 1.4, "mean_absolute_difference_in_changes_between_members_as_percent_of_their_mean_size": 51.7}, "rev-vdW-DF2 against HSE06": {"on_each_member's_sign": {"agree": 3, "disagree": 0}, "on_each_pair's_order": {"agree": 1, "disagree": 1, "too_close_to_tell": 1}, "mean_difference": -0.313, "mean_absolute_difference_as_percent_of_the_mean_size": 5.1, "mean_absolute_difference_in_changes_between_members_as_percent_of_their_mean_size": 86.2}}}, {"quantity": "the (+1/0) level, in eV above the middle of each method's own gap", "methods_and_checks": ["Plane-wave DFT, of single defects or pairs in free-standing monolayers, in cells of 72 to 252 sites at Γ, with no spin–orbit coupling. Each charge's lowest shape and spin was searched for, and charged cells are corrected to a lone defect. HSE06, r²SCAN+rVV10 and rev-vdW-DF2 are relaxed on their own lattices. The screened hybrid, whose exact exchange follows the sheet's screening, is a single point on HSE06's structure. X_Y is X on a site of Y, v a vacancy, ad an adatom and i an interstitial. The levels missed their lab check, by about 15% of the gap against 12 that were measured on substrates, and ordered those no better than chance. HSE06's type of doping was right in 24 of 26 cases. No formation energy was checked against a measurement."], "members": [{"member": "-2%", "note": "HSE06's gap is 2.15 eV. At the charge +1 the same atoms were 2.0 eV lower as another defect, in r²SCAN+rVV10's rough search, which isn't counted. At the charge 0 the same atoms were 2.8 eV lower as another defect, in HSE06, which isn't counted.", "HSE06": -0.25, "screened hybrid": -0.25, "r²SCAN+rVV10": -0.24, "rev-vdW-DF2": -0.18}, {"member": "0%", "note": "HSE06's gap is 2.08 eV. At the charge +1 the same atoms were 0.3 eV lower as another defect, in r²SCAN+rVV10, which isn't counted. At the charge 0 the same atoms were 2.9 eV lower as another defect, in HSE06, which isn't counted.", "HSE06": -0.24, "screened hybrid": -0.24, "r²SCAN+rVV10": -0.22, "rev-vdW-DF2": -0.18}, {"member": "+2%", "note": "HSE06's gap is 1.79 eV. At the charge +1 the same atoms were 2.1 eV lower as another defect, in HSE06, which isn't counted. At the charge 0 the same atoms were 2.6 eV lower as another defect, in HSE06, which isn't counted."}, {"member": "+4%", "note": "HSE06's gap is 1.49 eV. At the charge +1 the same atoms were 2.3 eV lower as another defect, in r²SCAN+rVV10, which isn't counted. At the charge 0 the same atoms were 3.1 eV lower as another defect, in HSE06, which isn't counted."}]}, {"quantity": "the (0/-1) level, in eV above the middle of each method's own gap", "methods_and_checks": ["Plane-wave DFT, of single defects or pairs in free-standing monolayers, in cells of 72 to 252 sites at Γ, with no spin–orbit coupling. Each charge's lowest shape and spin was searched for, and charged cells are corrected to a lone defect. HSE06, r²SCAN+rVV10 and rev-vdW-DF2 are relaxed on their own lattices. The screened hybrid, whose exact exchange follows the sheet's screening, is a single point on HSE06's structure. X_Y is X on a site of Y, v a vacancy, ad an adatom and i an interstitial. The levels missed their lab check, by about 15% of the gap against 12 that were measured on substrates, and ordered those no better than chance. HSE06's type of doping was right in 24 of 26 cases. No formation energy was checked against a measurement."], "members": [{"member": "-2%", "note": "HSE06's gap is 2.15 eV. At the charge 0 the same atoms were 2.8 eV lower as another defect, in HSE06, which isn't counted.", "screened hybrid": 0.9, "r²SCAN+rVV10": 0.83, "rev-vdW-DF2": 0.7}, {"member": "0%", "note": "HSE06's gap is 2.08 eV. At the charge 0 the same atoms were 2.9 eV lower as another defect, in HSE06, which isn't counted. At the charge -1 the same atoms were 0.3 eV lower as another defect, in HSE06, which isn't counted."}, {"member": "+2%", "note": "No such level was found in or near the gap."}, {"member": "+4%", "note": "No such level was found in or near the gap."}]}]}